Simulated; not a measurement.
{"material": "amorphous As₄₉Ge₂₁Te₂₀S₁₀", "nominal_atomic_percent": {"As": 49.0, "Ge": 21.0, "S": 10.0, "Te": 20.0}, "how_its_cells_were_made": "A learned potential (a NEP) cooled 6 melts of about 100 atoms (starting temperature 1200 K) at 0.7 K/ps, under 0.3 GPa, and another, PET-MAD, annealed them. VASP, in r²SCAN+rVV10 without spin, then relaxed each glass's atoms and volume at 0 K. The melts were cooled under a load, which was chosen to bring six trial glasses near their measured densities. So fast a quench leaves more disorder than a real glass has, and the composition may really crystallise or unmix.", "cell": "Number 3 of 6. One cell's values scatter about the glass's.", "atoms_in_the_cell": {"As": 48, "Ge": 21, "S": 10, "Te": 20}, "structure": {"method": "A learned potential's quench, last relaxed in r²SCAN+rVV10 by our DFT code.", "cubic_cell_side_angstrom": 14.026, "positions_angstrom": {"As": [[2.46, 6.13, 5.95], [13.77, 0.45, 5.19], [5.94, 3.75, 0.45], [7.88, 2.07, 5.3], [4.72, 9.32, 3.57], [2.05, 10.22, 12.07], [12.82, 4.18, 6.98], [12.96, 3.38, 13.43], [7.45, 1.09, 13.79], [5.05, 14.01, 4.35], [13.08, 7.87, 11.52], [2.07, 6.91, 2.36], [1.31, 1.19, 8.62], [13.25, 7.2, 4.99], [5.71, 2.7, 6.26], [11.74, 11.15, 6.43], [0.77, 3.93, 3.29], [1.54, 7.94, 4.55], [8.69, 6.79, 2.85], [8.56, 13.53, 12.26], [7.74, 2.86, 11.99], [0.19, 6.22, 7.06], [13.8, 13.62, 7.48], [7.16, 13.39, 7.21], [6.39, 7.46, 10.24], [12.74, 5.28, 3.5], [5.45, 3.73, 12.02], [0.53, 9.39, 8.69], [7.48, 13.75, 4.77], [10.38, 12.39, 4.79], [4.18, 1.65, 11.59], [4.91, 0.43, 6.82], [7.71, 1.62, 9.84], [12.85, 11.63, 13.15], [6.31, 12.04, 1.11], [0.85, 0.88, 11.93], [3.52, 0.6, 1.39], [3.87, 9.02, 13.35], [6.69, 12.39, 11.19], [11.97, 10.17, 11.3], [0.37, 9.89, 13.83], [1.32, 3.19, 12.68], [12.05, 9.61, 2.71], [12.51, 1.04, 12.63], [12.58, 11.55, 4.1], [5.03, 12.07, 13.03], [1.4, 8.23, 10.69], [5.63, 0.34, 10.04]], "Ge": [[9.79, 8.92, 3.52], [5.05, 0.44, 13.5], [4.67, 11.56, 4.74], [11.54, 0.21, 8.49], [8.55, 12.05, 0.13], [3.05, 9.16, 1.73], [6.08, 11.24, 6.83], [13.79, 3.09, 9.01], [7.72, 9.39, 7.2], [8.02, 5.54, 10.69], [5.68, 6.52, 7.99], [11.23, 11.04, 0.87], [1.48, 13.94, 0.13], [9.5, 3.43, 3.06], [13.36, 2.5, 1.72], [11.34, 0.6, 5.17], [0.19, 2.84, 5.44], [5.22, 6.1, 0.62], [6.5, 9.76, 1.98], [2.67, 9.88, 7.58], [10.21, 6.11, 0.9]], "S": [[6.96, 7.48, 6.36], [9.87, 3.88, 0.92], [10.54, 1.62, 7.0], [7.43, 2.66, 3.16], [8.15, 10.43, 3.41], [10.14, 12.92, 1.46], [9.51, 10.03, 13.78], [13.76, 0.31, 1.54], [3.44, 7.64, 7.43], [11.09, 1.82, 3.25]], "Te": [[7.1, 7.92, 0.18], [6.4, 3.65, 8.65], [10.04, 6.53, 12.36], [11.86, 7.57, 9.14], [4.62, 10.8, 8.98], [9.64, 5.29, 4.86], [1.53, 11.28, 1.72], [3.13, 6.52, 13.14], [2.43, 2.53, 6.71], [3.73, 3.18, 1.78], [11.63, 2.17, 10.33], [1.16, 4.71, 10.45], [4.49, 6.2, 3.15], [13.82, 11.51, 9.99], [12.85, 6.51, 1.2], [2.21, 11.54, 5.63], [10.23, 8.95, 6.19], [8.24, 9.2, 9.72], [10.05, 5.48, 8.94], [10.05, 12.35, 9.24]]}}, "density": {"method": "The volume that VASP's r²SCAN+rVV10 gave after the learned potential's quench.", "known_error": "It was about 4% under the measured density in 32 chalcogenide glasses and films.", "g_per_cm3": 4.81}, "thermal_conductivity": {"method": "Calculated by the harmonic theory of Allen and Feldman, in r²SCAN+rVV10 without spin, by our plane-wave PAW DFT code. That relaxed the cell's atoms again at its volume, to 0.003 eV/Å, and found its force constants by perturbation theory, at 300 eV and Γ. They were interpolated to 4×4×4 wavevectors. The long-ranged forces of the Born charges are left out in this cell, and the levels there are smeared by 0.05 eV. A mode's diffusivity sums its couplings to the others by the heat flux, and we gave that sum's delta function a Gaussian's standard deviation of 0.47 meV, which is four spacings of the lower half of the modes. The modes have Bose–Einstein statistics, and the structure is frozen at every temperature. Anharmonicity, the long free paths of sound waves, any electrons' heat and a film's interfaces are left out.", "known_error": "It usually reads low, and it failed its check on changes. For about 35 chalcogenide glasses and films at room temperature, it gave a median of about 0.75 of the measured value, and 0.6 to 1.15 for eight in ten. Most bulk selenides read about 0.7, as did Ge₂Sb₂Te₅, the best-measured film, while one laboratory's films and two Te-rich glasses mostly read high. It followed the changes among bulk Ge–Ga–Se glasses, but among like tellurides it did worse than assuming none. Other temperatures are unchecked, and many such glasses soften or crystallise below 600 K.", "at_300_k_w_per_m_k": 0.152, "along_x_y_and_z_at_300_k_w_per_m_k": [0.136, 0.158, 0.161], "by_temperature_w_per_m_k": {"100 K": 0.138, "150 K": 0.146, "200 K": 0.149, "250 K": 0.151, "300 K": 0.152, "400 K": 0.153, "500 K": 0.153, "600 K": 0.154}, "notes_on_the_results": {"cautions": ["Its response to a field was very uneven, or off by over 10% by the program's estimate, so it was run again without the field."]}}, "run_times": ["r²SCAN+rVV10 relaxation, perturbation theory with a field and Allen–Feldman sums in our DFT code (99 atoms): 1,074 s on 16 vCPUs (AMD EPYC).", "r²SCAN+rVV10 relaxation, perturbation theory and Allen–Feldman sums in our DFT code (99 atoms): 651 s on 16 vCPUs (AMD EPYC)."]}